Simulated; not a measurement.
{"formula": "BaAg2SiTe3Se", "space_group": "P1", "property": "Raman spectrum", "method": {"name": "harmonic modes at Γ, from force constants by displacements in r²SCAN+rVV10, and Born charges and Raman tensors by perturbation theory in r²SCAN, with Placzek's formula for a powder's areas at 532 nm and 300 K, off resonance", "program": "The DFT code, with our own scripts for the modes, their symmetries and their areas", "known_error": "In our tests on 40 insulators, half of 110 measured Raman lines were met within 1.4%, and nine in ten within 7%."}, "notes": ["Strongest means of largest area. Widths aren't calculated, and a narrow line may stand taller.", "Only a few kinds of bond are examined in naming a mode's motion, so it may also stretch others.", "Stability away from Γ wasn't calculated.", "The values leave out spin–orbit coupling.", "The remaining notes are on the crystal's structure and ground state.", "The ground state's two gaps alone don't show whether spin–orbit coupling has inverted the bands.", "r²SCAN+rVV10 puts Cu's and Ag's filled d levels too high, so such a compound's gap is typically 0.6 to 1.1 eV too narrow, and can close."], "caution": "Some of these results are doubtful; see the notes after them.", "structure": {"cell": {"a": 6.683, "b": 6.828, "c": 6.852, "alpha": 112.75, "beta": 113.96, "gamma": 100.95}, "sites": [["Ag", "1a", 0, 0, 0], ["Ag", "1a", 0.3298, 0.3334, 0.959], ["Ba", "1a", 0.1504, 0.6768, 0.4561], ["Si", "1a", 0.6837, 0.1622, 0.4627], ["Te", "1a", 0.3242, 0.8071, 0.0724], ["Te", "1a", 0.6249, 0.5151, 0.4632], ["Te", "1a", 0.6971, 0.1958, 0.8477], ["Se", "1a", 0.0277, 0.1531, 0.4764]], "relaxed_in": "r²SCAN+rVV10", "starting_structure": "a calculated one from the Open Quantum Materials Database"}, "values": {"lines_allowed_by_symmetry": 21, "strongest_line_cm-1": null, "strongest_line_percent_of_area": null, "strongest_line_efficiency_1e-9_per_cm_per_sr": null, "total_efficiency_1e-9_per_cm_per_sr": null, "lines": [{"frequency_cm-1": 16, "symmetry": "A", "area_percent_of_strongest": null, "kinetic_energy_and_motion": "Ag 70%, Te 19%"}, {"frequency_cm-1": 28, "symmetry": "A", "area_percent_of_strongest": null, "kinetic_energy_and_motion": "Ag 37%, Te 28%, Ba 26%"}, {"frequency_cm-1": 35, "symmetry": "A", "area_percent_of_strongest": null, "kinetic_energy_and_motion": "Ag 39%, Te 33%, Ba 22%"}, {"frequency_cm-1": 40, "symmetry": "A", "area_percent_of_strongest": null, "kinetic_energy_and_motion": "Ag 71%, Te 17%"}, {"frequency_cm-1": 50, "symmetry": "A", "area_percent_of_strongest": null, "kinetic_energy_and_motion": "Ag 81%"}, {"frequency_cm-1": 57, "symmetry": "A", "area_percent_of_strongest": null, "kinetic_energy_and_motion": "Ag 64%, Te 21%"}, {"frequency_cm-1": 76, "symmetry": "A", "area_percent_of_strongest": null, "kinetic_energy_and_motion": "Te 37%, Ba 32%, Ag 16%"}, {"frequency_cm-1": 82, "symmetry": "A", "area_percent_of_strongest": null, "kinetic_energy_and_motion": "Te 50%, Ba 16%, Se 15%"}, {"frequency_cm-1": 94, "symmetry": "A", "area_percent_of_strongest": null, "kinetic_energy_and_motion": "Te 64%, Se 27%"}, {"frequency_cm-1": 99, "symmetry": "A", "area_percent_of_strongest": null, "kinetic_energy_and_motion": "Te 48%, Ba 31%, Se 19%"}, {"frequency_cm-1": 101, "symmetry": "A", "area_percent_of_strongest": null, "kinetic_energy_and_motion": "Ba 47%, Te 45%"}, {"frequency_cm-1": 106, "symmetry": "A", "area_percent_of_strongest": null, "kinetic_energy_and_motion": "Te 56%, Se 22%"}, {"frequency_cm-1": 115, "symmetry": "A", "area_percent_of_strongest": null, "kinetic_energy_and_motion": "Te 79%"}, {"frequency_cm-1": 123, "symmetry": "A", "area_percent_of_strongest": null, "kinetic_energy_and_motion": "Te 57%, Se 29%"}, {"frequency_cm-1": 131, "symmetry": "A", "area_percent_of_strongest": null, "kinetic_energy_and_motion": "Te 66%, Ba 19%"}, {"frequency_cm-1": 164, "symmetry": "A", "area_percent_of_strongest": null, "kinetic_energy_and_motion": "Ag 43%, Se 38%, Te 19%"}, {"frequency_cm-1": 171, "symmetry": "A", "area_percent_of_strongest": null, "kinetic_energy_and_motion": "Te 53%, Ag 33%"}, {"frequency_cm-1": 172, "symmetry": "A", "area_percent_of_strongest": null, "kinetic_energy_and_motion": "Te 37%, Se 33%, Ag 27%"}, {"frequency_cm-1": 343, "symmetry": "A", "area_percent_of_strongest": null, "kinetic_energy_and_motion": "Si 88%"}, {"frequency_cm-1": 352, "symmetry": "A", "area_percent_of_strongest": null, "kinetic_energy_and_motion": "Si 88%"}, {"frequency_cm-1": 395, "symmetry": "A", "area_percent_of_strongest": null, "kinetic_energy_and_motion": "Si 82%, Se 16%; stretches Si–Se"}], "optical_modes_by_where_symmetry_allows_them": {"Raman and infrared": "21A"}, "mean_electronic_permittivity": null}, "ground_state": {"method": "r²SCAN+rVV10", "program": "dft", "energy_above_hull_meV_per_atom": 35, "magnetic_order": "none"}, "notes_on_the_results": {"notes": ["In r²SCAN+rVV10 the crystal has almost no gap, so any laser would be in resonance.", "In r²SCAN+rVV10 the least direct gap is only 0.15 eV, under our limit of 0.3 eV, below which the response to a field may not be converged.", "In r²SCAN+rVV10 the least direct gap is only 0.15 eV, under our limit of 0.7 eV, below which a response of third order depends strongly on the gap, and may not be converged. So the lines' areas, the permittivity and any longitudinal frequency are unsettled, and nothing that rests on them counts as a value.", "Its lines under 50 cm⁻¹ aren't counted among the strongest, in the shares or in the efficiencies. They lie close to the laser's own line, and their areas go nearly as the inverse square of an unsure frequency. As calculated, and in percent of the strongest line above 50 cm⁻¹, those areas are 109 at 16, 21 at 28, 13 at 35, 19 at 40 and 98 at 50 cm⁻¹.", "By the unsettled areas, the line of largest area above 50 cm⁻¹, at 171 cm⁻¹ and of symmetry A, has an efficiency of 12846 × 10⁻⁹ per cm and steradian, and 30% of the area of all the transverse lines above 50 cm⁻¹. Together, they have 42649 × 10⁻⁹ per cm and steradian.", "The line at 172 cm⁻¹ is 75% as strong as the strongest, so the calculation's error could make them change places.", "A spectrum might not resolve the strongest and the line at 172.3 cm⁻¹. As one line, they would have an efficiency of 22487 × 10⁻⁹ per cm and steradian, but only vibrations that symmetry makes equal count as one line here.", "In the vibration at 171 cm⁻¹, with the largest move of an atom taken as 0.1 Å, the first-order changes of length include +0.05 Å for Si–Se (2.28 Å long), +0.06 Å for Si–Te (2.51 to 2.52 Å long), −0.04 to −0.01 Å for Ag–Se (2.65 to 2.93 Å long, and changing most at 2.93), −0.16 to +0.14 Å for Ag–Te (2.71 to 3.05 Å long, and changing most at 2.71), −0.04 to 0.00 Å for Ba–Se (3.47 to 3.58 Å long, and changing most at 3.47) and −0.05 to +0.01 Å for Ba–Te (3.50 to 3.60 Å long, and changing most at 3.54).", "For the three strongest lines above 50 cm⁻¹ by the unsettled areas, the sites with at least 15% of the kinetic energy are: Ag1 (33%) and Te3 (24%) in the A line at 171 cm⁻¹; Se (33%), Ag1 (21%) and Te1 (20%) in the A line at 172 cm⁻¹; Ag2 (35%) and Ag1 (29%) in the A line at 57 cm⁻¹. An element's sites are numbered in the structure's order.", "With a least direct gap of only 0.15 eV in r²SCAN+rVV10, the Raman strengths are rough, and in our test a gap of 1.2 eV gave ZnO the wrong strongest line. They grow fast as a gap narrows, so any error in the gap shows in them, and a laser of 2.33 eV that is near the real gap, or above it, gives other strengths, by resonance.", "The lowest frequency is too near zero to tell whether the crystal would distort, since for such a vibration a real one under 20 cm⁻¹ can't be told from an imaginary one.", "Polar modes are given at their transverse frequencies, with only the Raman area that is scattered within about 15 cm⁻¹ of those. Their longitudinal and oblique waves scatter at other frequencies, up to 406 cm⁻¹, and are left out of the lines, the total and the shares."]}, "run_times": {"this_property": ["r²SCAN+rVV10 finite-difference Γ-point phonons with their ground state, 2 runs (8 atoms): 4.0 min (180 k-points) and 27 min (648 k-points) on 16 vCPUs.", "r²SCAN DFPT permittivity and Born charges with their ground state (8 atoms, 180 k-points, further k-points of its own for the field's response): 2.7 min on 16 vCPUs (AMD EPYC).", "r²SCAN DFPT Raman tensors and χ⁽²⁾ with their ground state (8 atoms, 4×4×4 k-mesh, 7×7×7 k-mesh for the density and further k-points of its own for the field's response): 40 min on 16 vCPUs (AMD EPYC).", "Together these used 20 vCPU-hours."]}}